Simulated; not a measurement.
{"formula": "Rb2Zn3ScF12", "space_group": "R-3m", "property": "optical response and colour of a metal", "method": {"name": "r²SCAN", "program": "dft", "known_error": "In our tests on 21 metals, its reflectance near 633 nm missed the measured one by 4 percentage points in the median, but by 19 to 28 in copper, TiN and AuAl₂, and in an earlier test by 38 in VN."}, "notes": ["The spectrum is that of independent particles, without local fields or spin–orbit coupling. The free electrons' damping isn't calculated, but taken as 0.1 eV. The transitions between bands are smeared by 0.1 eV, and their lifetimes, which would smooth peaks and dips, are left out.", "A reflectance is a flat surface's at normal incidence, and the colour is that of its mirror reflection in daylight. They and ε are means over polarisations. The film is free-standing and has that mean ε, and the sunlight is AM1.5G. The sphere is far smaller than the wavelength, and a value for a range is a mean over photon energy.", "The lowest plasmon is taken as the first energy at which ε₁ rises through zero with an ε₂ under 2, or under 5 if that zero is sharp. The strongest peak of energy loss can lie far higher."], "caution": "The crystal's structure or ground state is in some doubt; see the notes after the results.", "structure": {"cell": {"a": 7.232, "c": 18.575}, "sites": [["Rb", "6c", 0, 0, 0.3846], ["Zn", "9d", 0.5, 0, 0.5], ["Sc", "3a", 0, 0, 0], ["F", "18h", 0.1311, 0.8689, 0.1846], ["F", "18h", 0.135, 0.865, 0.9411]], "relaxed_in": "r²SCAN", "starting_structure": "a calculated one from the Alexandria database"}, "values": {"unscreened_plasma_energy_of_free_electrons_eV": 1.35, "least_unscreened_plasma_energy_over_polarisations_eV": 0.09, "polarisation_of_plasmon_and_onset": "across c", "lowest_plasmon_eV": 1.26, "interband_onset_eV": null, "width_of_clear_window_above_plasmon_eV": 6.84, "reflectance_percent": {"450 nm": 2, "550 nm": 3, "633 nm": 3, "650 nm": 3}, "permittivity_at_633_nm": {"ε1": 1.6, "ε2": 0.53}, "interband_ε2": {"0.5 eV": 8.4, "0.75 eV": 1.5, "1 eV": 0.14, "1.25 eV": 0.18, "1.5 eV": 0.39, "2 eV": 0.56, "3 eV": 0.13, "5 eV": 0.05}, "colour_CIELAB": {"L*": 20, "a*": 2, "b*": 9, "C*": 9}, "sunlight_absorbed_by_an_opaque_piece_percent": 85, "daylight_through_a_10_nm_film_percent": 95, "width_of_hyperbolic_range_eV": 0.58, "absorption_of_a_small_sphere_in_water_um2_per_um3": {"400 to 700 nm": 3.6, "700 to 1350 nm": 7.4}, "mean_interband_ε2_from_800_to_2500_nm": 1.5}, "ground_state": {"method": "r²SCAN", "program": "dft", "energy_above_hull_meV_per_atom": 10, "magnetic_order": "none"}, "notes_on_the_results": {"notes": ["The free electrons' plasma energy is 1.35 eV (1.6 across c and 0.1 along c). The plasmon is given for light polarised across c, where the crystal conducts best. With the transitions between bands, the lowest plasmon lies at 1.26 eV, where that polarisation's ε₁ rises through zero and ε₂, with the free electrons' part, is 0.38. By axis, the lowest plasmons are: 1.26 eV across c and none under 8 eV along c.", "Up to 8 eV, the mean ε₂ of the transitions between bands has local peaks of 8.4 at 0.5 eV and 0.63 at 2.1 eV. For light polarised across c, the ε₂ of the transitions between bands is already over 1 at 0.3 eV, the lowest energy that is looked at, so no onset is given. But it falls under 1 higher up. Counting only energies below 5 eV, it stays there longest from 0.82 eV, and that stretch ends at 8.09 eV. It stays under 1 from the plasmon up to 8.09 eV, which is a clear window of 6.84 eV.", "Between 0.5 and 5 eV, a small sphere of it in water absorbs with its most prominent peak at 0.91 eV, where its cross-section for each volume is 87 μm² per μm³ and ε is −3.4 + 0.71i for the polarisation that absorbs most. The sphere's plasmon needs ε₁ near −3.5 and a small ε₂.", "From 0.61 eV to 1.19 eV the crystal is hyperbolic: ε₁ is negative for one polarisation and positive for another, and in both larger in size than ε₂. The loss matters least at 0.92 eV, where ε is −3.2 + 0.66i across c and 2.2 + 0.02i along c. Its lower end is set by the negative ε₁, and just beyond it ε is −9.7 + 10i across c. Its upper end is set by the negative ε₁, and just beyond it ε is −0.31 + 0.33i across c.", "The remaining notes are on the crystal's structure and ground state.", "The ground state's Fermi level lies about 0.4 eV below a gap of about 5.5 eV, with 1 hole between them for every 18 atoms.", "By the formula's charges, its anions' p bands have holes, which r²SCAN tends to spread too far. A real crystal would probably trap those, on single anions or between two, and so have a gap."]}, "run_times": {"this_property": ["r²SCAN single point with independent-particle optics (18 atoms, 6×6×6 k-mesh, 165 bands, k·p interpolation between the k-points): 1.9 min on 4 vCPUs (Intel Xeon)."]}}